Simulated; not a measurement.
{"material": "amorphous SiO₂/largely crystalline HfO₂ with an oxide layer of 75% B and 25% Ce", "family": "dipole layers between amorphous silica and largely crystalline hafnia", "design": {"dopant": "B", "codopant": "Ce", "share": 25}, "added_cations_1e14_per_cm2": {"B": 5.44, "Ce": 1.81}, "method": "Learned potentials made this structure. NEP89 quenched the two films, and PET-MAD relaxed them, and then, with every mass set to 25 u, melted the middle of the stack at 5000 K, held it at 3200 K for 4.5 ps, cooled it to 1400 K in 9 ps and then to 100 K, and relaxed it. r²SCAN at 500 eV (PAW, Γ point, dipole correction) then relaxed it for up to 12 steps, towards 0.12 eV/Å. Atoms tagged 0 stayed where the potentials put them, and those tagged 2 moved as one body. The undoped stacks' and crystalline oxides' values were calculated beforehand in the DFT code, with the same PAW files. A threshold shift is the vacuum step of a blank, which is the same stack with a layer of HfO₂, less this stack's.", "check_against_measurements": "This method missed its check: for six elements, differences between mean shifts were 0.32 V off, where 0.25 was allowed and predicting no change gives 0.44. That supports a large change's direction, and not its size. The other quantities are unchecked. No measured shift was compared for B. No measured shift was compared for Ce.", "limits": "There is no silicon channel, gate metal or fixed charge, and the layer was put at the interface by hand. The potentials have no explicit long-range electrostatics. PET-MAD's energies favour large dipoles more than r²SCAN's do, so it probably exaggerates differences between layers. The slab's free faces can set its gap. The melt's height is fixed by an assumed volume for each oxide, which the added thickness mostly repeats.", "note": "This is one small glass. Its step scatters from glass to glass by 0.6 to 1.2 V, depending on the layer, so only the mean of many is a prediction. A state's shares are as the DFT code divides it among the atoms, and another division would give other shares.", "zero_of_the_shifts": "The blank only adds HfO₂ to HfO₂, which should shift nothing, yet its vacuum step lies 0.26 ± 0.05 V from that of the stack with no layer, for an unknown cause. So the zero of these shifts is unsure by about that much, and those from the blank were mostly more negative than the measured ones.", "threshold_shift_of_all_cells_V": {"mean": -0.508, "standard_error": 0.073, "cells": 122, "mean_from_the_stack_with_no_layer": -0.241}, "r2SCAN": {"vacuum_step_hafnia_less_silica_eV": -0.276, "slab_gap_eV": 0.575, "highest_filled_state_shares": {"Si": 0.0, "O": 0.94, "Hf": 0.06, "B": 0.0, "Ce": 0.0}, "lowest_empty_state_shares": {"Si": 0.0, "O": 0.03, "Hf": 0.0, "B": 0.0, "Ce": 0.97}, "threshold_shift_V": -1.866, "largest_force_left_eV_per_angstrom": 0.064, "dopants": {"B": {"effective_coordination_number": 2.95, "oxygen_bond_angstrom": 1.376, "share_of_its_oxygens_on_Si": 0.25, "share_of_its_oxygens_on_Hf": 0.62}, "Ce": {"effective_coordination_number": 3.59, "oxygen_bond_angstrom": 2.149, "share_of_its_oxygens_on_Si": 0.29, "share_of_its_oxygens_on_Hf": 0.71}}, "Si_O_Si_bridges": 43, "oxygens_on_one_Si": 10, "O_O_bonds": 0}, "structure_from_the_learned_potentials": {"cell_angstrom": [10.5, 10.5, 29.0], "elements": "Si Si O O O Si O Si Si O O Si O O Si O O O O O O Si O O Si Si Si Si O O O Si O O O O Si O Si O O O O O Si O O O Si O O Si O Si O O Si O O O Si O Si O O O O O Si O Si O Hf O Hf O O O O O O O O O Hf Hf Hf Hf O O O O O O O Hf Hf Hf O O O O O Hf Hf O O O O Hf O Hf O O O Hf O Hf Hf O Hf O O Hf O O O O Hf Hf Hf O Hf O O O O O Hf O Hf O O O B O B O B O O B O B O O Ce Ce O O O B O O O", "tags": "110100111011100001001011010000100110001000000011011111000101111100111011111111111121212121222112112221222221222212122122121212212121112121111222111111111111111111111", "positions_angstrom": [[8.904, 3.876, 12.907], [5.633, 7.467, 9.564], [6.332, 1.3, 5.275], [3.831, 10.048, 13.794], [5.314, 8.679, 8.483], [4.929, 1.329, 6.129], [4.35, 1.672, 12.265], [7.2, 3.579, 10.442], [3.06, 8.852, 14.594], [9.841, 3.925, 7.002], [5.999, 2.416, 10.25], [9.236, 9.834, 12.843], [1.106, 2.775, 11.469], [1.359, 10.039, 5.522], [8.41, 9.022, 7.469], [3.289, 8.158, 5.702], [5.456, 6.79, 6.498], [0.932, 2.693, 18.065], [3.045, 9.826, 7.715], [9.927, 9.384, 7.04], [4.362, 6.581, 10.09], [8.284, 3.799, 7.464], [3.225, 2.523, 10.012], [10.408, 0.419, 12.572], [10.483, 0.13, 6.167], [9.805, 6.932, 12.144], [7.74, 1.018, 6.05], [6.879, 6.454, 7.193], [4.402, 2.863, 6.209], [0.426, 1.409, 7.037], [6.525, 6.917, 13.282], [3.821, 6.833, 6.481], [3.861, 0.31, 5.439], [1.988, 1.523, 13.53], [4.035, 1.808, 15.001], [8.003, 7.577, 6.864], [0.567, 2.962, 7.428], [3.082, 6.84, 7.96], [1.778, 3.298, 10.101], [7.867, 2.301, 7.036], [8.279, 9.181, 9.061], [9.19, 0.723, 5.296], [6.716, 6.516, 8.812], [3.444, 5.372, 5.855], [4.472, 10.071, 8.488], [1.948, 3.514, 6.854], [9.313, 2.653, 20.149], [4.418, 0.208, 10.001], [2.856, 9.693, 6.085], [6.403, 4.742, 11.271], [8.39, 3.172, 11.514], [3.326, 5.723, 9.149], [6.436, 8.185, 10.757], [3.563, 1.145, 13.623], [8.104, 3.951, 9.056], [0.556, 2.949, 9.047], [3.469, 4.04, 6.804], [3.646, 4.935, 14.611], [7.447, 10.14, 6.831], [8.284, 9.817, 11.55], [4.922, 1.623, 16.373], [0.887, 6.99, 11.816], [0.635, 1.89, 12.744], [9.374, 5.453, 12.668], [3.98, 4.497, 8.31], [5.157, 0.792, 7.663], [2.145, 4.926, 9.969], [7.561, 4.778, 17.338], [4.534, 1.732, 10.618], [7.414, 4.981, 6.768], [7.988, 8.603, 10.529], [8.959, 7.333, 10.825], [8.145, 2.923, 16.222], [5.628, 0.187, 19.551], [9.533, 9.073, 18.214], [3.058, 9.446, 18.012], [9.011, 9.266, 16.129], [6.178, 2.57, 16.022], [6.693, 8.044, 16.878], [9.491, 5.238, 19.51], [6.122, 5.77, 15.708], [9.601, 0.229, 19.468], [2.432, 9.617, 23.716], [9.839, 4.059, 16.166], [2.43, 2.933, 22.191], [0.147, 5.762, 16.09], [5.929, 8.182, 22.196], [2.48, 3.947, 18.291], [4.18, 6.779, 21.71], [6.039, 2.666, 20.069], [9.431, 9.613, 23.721], [7.68, 9.301, 21.904], [2.429, 1.557, 23.663], [9.704, 8.079, 19.98], [5.325, 0.086, 16.717], [4.182, 0.268, 23.288], [4.102, 5.992, 16.427], [0.646, 1.495, 19.552], [2.43, 6.807, 23.666], [0.68, 9.3, 21.9], [0.683, 6.78, 21.709], [0.047, 7.178, 17.656], [0.68, 4.051, 21.898], [5.93, 2.934, 22.191], [7.681, 0.266, 23.289], [2.428, 4.366, 23.717], [7.678, 6.781, 21.71], [4.342, 4.777, 18.002], [4.179, 1.53, 21.707], [7.681, 5.517, 23.289], [0.683, 1.529, 21.705], [9.43, 2.933, 22.19], [6.251, 5.339, 19.811], [5.932, 4.362, 23.72], [5.603, 8.033, 19.994], [4.18, 5.517, 23.291], [7.682, 1.529, 21.706], [7.8, 4.218, 19.365], [0.681, 5.516, 23.288], [9.431, 6.804, 23.663], [0.443, 6.502, 19.601], [4.181, 4.051, 21.902], [7.612, 9.719, 18.523], [9.43, 8.183, 22.195], [2.297, 5.514, 19.571], [4.183, 9.303, 21.899], [9.43, 1.553, 23.659], [2.472, 0.254, 19.844], [2.431, 8.183, 22.193], [5.609, 9.093, 18.208], [0.681, 0.268, 23.287], [2.046, 5.355, 16.849], [4.566, 6.282, 19.638], [2.33, 8.301, 20.0], [5.93, 9.611, 23.725], [2.127, 9.478, 15.789], [9.431, 4.364, 23.718], [4.427, 7.318, 17.885], [7.67, 1.004, 19.606], [3.968, 2.156, 17.672], [4.303, 1.615, 19.642], [5.931, 1.551, 23.658], [7.681, 4.051, 21.901], [5.928, 6.802, 23.666], [1.992, 9.66, 17.136], [2.909, 6.177, 12.779], [8.851, 10.433, 15.468], [9.006, 1.173, 15.919], [2.564, 9.463, 19.36], [8.456, 6.344, 15.733], [7.834, 2.394, 18.172], [7.402, 5.664, 16.319], [2.567, 2.789, 20.062], [1.933, 7.178, 12.672], [9.538, 8.222, 13.181], [8.334, 10.263, 14.135], [5.783, 5.064, 13.33], [7.077, 8.102, 14.983], [7.729, 3.871, 14.044], [1.299, 5.719, 14.421], [2.026, 8.298, 13.438], [2.583, 5.54, 13.98], [0.822, 10.038, 17.738], [4.049, 7.721, 15.166], [10.096, 2.905, 13.468]]}, "structure_after_r2SCAN": {"cell_angstrom": [10.5, 10.5, 29.0], "elements": "Si Si O O O Si O Si Si O O Si O O Si O O O O O O Si O O Si Si Si Si O O O Si O O O O Si O Si O O O O O Si O O O Si O O Si O Si O O Si O O O Si O Si O O O O O Si O Si O Hf O Hf O O O O O O O O O Hf Hf Hf Hf O O O O O O O Hf Hf Hf O O O O O Hf Hf O O O O Hf O Hf O O O Hf O Hf Hf O Hf O O Hf O O O O Hf Hf Hf O Hf O O O O O Hf O Hf O O O B O B O B O O B O B O O Ce Ce O O O B O O O", "tags": "110100111011100001001011010000100110001000000011011111000101111100111011111111111121212121222112112221222221222212122122121212212121112121111222111111111111111111111", "positions_angstrom": [[9.078, 3.979, 12.83], [5.66, 7.483, 9.57], [6.332, 1.3, 5.275], [4.042, 10.244, 13.692], [5.314, 8.679, 8.483], [4.929, 1.329, 6.129], [4.39, 1.85, 12.174], [7.239, 3.603, 10.441], [3.286, 9.026, 14.453], [9.841, 3.925, 7.002], [6.047, 2.45, 10.204], [9.41, 9.912, 12.766], [1.237, 2.82, 11.456], [1.359, 10.039, 5.522], [8.41, 9.022, 7.469], [3.289, 8.158, 5.702], [5.456, 6.79, 6.498], [1.262, 2.967, 17.946], [3.045, 9.826, 7.715], [9.927, 9.384, 7.04], [4.387, 6.593, 10.078], [8.284, 3.799, 7.464], [3.254, 2.526, 9.884], [10.584, 0.48, 12.469], [10.483, 0.13, 6.167], [9.994, 7.022, 12.069], [7.74, 1.018, 6.05], [6.879, 6.454, 7.193], [4.402, 2.863, 6.209], [0.426, 1.409, 7.037], [6.846, 7.035, 13.202], [3.821, 6.833, 6.481], [3.861, 0.31, 5.439], [2.113, 1.63, 13.565], [4.281, 2.033, 14.886], [8.003, 7.577, 6.864], [0.567, 2.962, 7.428], [3.082, 6.84, 7.96], [1.82, 3.311, 10.051], [7.867, 2.301, 7.036], [8.279, 9.181, 9.061], [9.19, 0.723, 5.296], [6.716, 6.516, 8.812], [3.444, 5.372, 5.855], [4.472, 10.071, 8.488], [1.948, 3.514, 6.854], [9.643, 2.966, 20.012], [4.44, 0.23, 9.993], [2.856, 9.693, 6.085], [6.447, 4.775, 11.257], [8.46, 3.25, 11.494], [3.345, 5.736, 9.147], [6.482, 8.195, 10.757], [3.708, 1.324, 13.573], [8.104, 3.951, 9.056], [0.556, 2.949, 9.047], [3.469, 4.04, 6.804], [3.89, 5.17, 14.494], [7.447, 10.14, 6.831], [8.379, 9.84, 11.534], [5.216, 1.843, 16.235], [1.059, 7.172, 11.692], [0.777, 1.952, 12.733], [9.642, 5.511, 12.554], [3.98, 4.497, 8.31], [5.157, 0.792, 7.663], [2.158, 4.942, 9.95], [7.83, 5.027, 17.224], [4.567, 1.784, 10.544], [7.414, 4.981, 6.768], [8.038, 8.615, 10.537], [9.05, 7.375, 10.803], [8.445, 3.134, 16.125], [5.948, 0.49, 19.393], [9.847, 9.362, 18.112], [3.368, 9.723, 17.863], [9.307, 9.463, 16.018], [6.477, 2.782, 15.876], [7.007, 8.273, 16.775], [9.822, 5.548, 19.368], [6.37, 6.002, 15.608], [9.925, 0.531, 19.342], [2.784, 9.94, 23.59], [10.119, 4.315, 16.063], [2.782, 3.256, 22.064], [0.406, 6.026, 15.996], [6.281, 8.505, 22.07], [2.782, 4.233, 18.198], [4.532, 7.102, 21.584], [6.406, 2.965, 19.938], [9.783, 9.937, 23.595], [8.031, 9.624, 21.777], [2.781, 1.88, 23.537], [10.043, 8.39, 19.865], [5.629, 0.3, 16.533], [4.534, 0.591, 23.162], [4.34, 6.262, 16.348], [0.982, 1.78, 19.439], [2.782, 7.131, 23.54], [1.032, 9.624, 21.774], [1.035, 7.103, 21.583], [0.354, 7.462, 17.535], [1.032, 4.374, 21.772], [6.282, 3.257, 22.064], [8.033, 0.59, 23.163], [2.78, 4.689, 23.591], [8.03, 7.104, 21.584], [4.636, 5.039, 17.884], [4.531, 1.853, 21.58], [8.033, 5.84, 23.163], [1.035, 1.852, 21.579], [9.782, 3.256, 22.064], [6.564, 5.629, 19.694], [6.284, 4.685, 23.593], [5.933, 8.331, 19.853], [4.532, 5.84, 23.165], [8.034, 1.852, 21.58], [8.129, 4.51, 19.255], [1.033, 5.84, 23.162], [9.783, 7.127, 23.537], [0.776, 6.813, 19.488], [4.533, 4.374, 21.776], [7.933, 10.017, 18.383], [9.782, 8.506, 22.068], [2.616, 5.814, 19.457], [4.535, 9.627, 21.773], [9.782, 1.876, 23.533], [2.815, 0.552, 19.701], [2.783, 8.507, 22.067], [5.936, 9.378, 18.094], [1.033, 0.591, 23.16], [2.317, 5.637, 16.75], [4.894, 6.579, 19.532], [2.672, 8.605, 19.866], [6.282, 9.934, 23.598], [2.362, 9.605, 15.668], [9.783, 4.687, 23.591], [4.74, 7.595, 17.748], [8.004, 1.295, 19.506], [4.314, 2.395, 17.538], [4.657, 1.935, 19.521], [6.283, 1.874, 23.532], [8.033, 4.374, 21.774], [6.28, 7.126, 23.539], [2.283, 9.888, 17.006], [3.097, 6.36, 12.639], [9.105, 10.621, 15.363], [9.269, 1.37, 15.77], [2.898, 9.766, 19.218], [8.702, 6.576, 15.605], [8.173, 2.656, 18.046], [7.658, 5.894, 16.204], [2.916, 3.098, 19.936], [2.122, 7.36, 12.542], [9.726, 8.308, 13.122], [8.533, 10.408, 14.049], [6.003, 5.229, 13.328], [7.339, 8.316, 14.879], [7.932, 4.092, 13.982], [1.544, 5.959, 14.326], [2.245, 8.487, 13.291], [2.816, 5.761, 13.862], [1.129, 10.306, 17.605], [4.322, 7.916, 14.981], [10.207, 2.96, 13.419]]}, "run_times": ["melt and quench of 2 cells with the learned potential PET-MAD, 64 runs (165 atoms): 2,127 to 4,550 s each on 4 vCPUs (AMD EPYC, Intel Xeon).", "r²SCAN relaxation, 126 runs (165 atoms): 375 to 9,217 s each on 16 vCPUs (AMD EPYC, Intel Xeon).", "HSE06 single point, 3 runs (165 atoms): 893 to 955 s each on 16 vCPUs (Intel Xeon).", "r²SCAN relaxation, with no result as it passed its time limit: 21,604 s on 16 vCPUs (Intel Xeon)."]}